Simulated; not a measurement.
{"property": "binding of a point defect to a dislocation", "host": "Ge", "host_structure": "diamond-cubic", "dislocation": "Lomer edge dislocation", "burgers_vector": "1/2⟨110⟩, 4.02 Å long", "line": "⟨110⟩", "glide_plane": "{001}", "form": "5/7 ring (rings as seen along the line)", "defect": "Mn in place of Ge", "series": ["Substitutes for Ge, and its vacancy, at the Lomer edge dislocation in Ge, by defect", "Mn in place of Ge at the dislocations of Ge, by dislocation", "Substitutional Mn at the Lomer edge dislocation in diamond-cubic elements, by host"], "definition": "The defect's energy in the perfect crystal less that at its best place found at the core, each over the same cell without it, so that a positive value means attraction. The defect is defined by the atoms added and removed, and may take any shape. The main value has the Fermi level 12% of the way up each method's own gap, which is about as near to the middle as the clean cores stay neutral in HSE06, and on each side the charge that HSE06 makes stable there, among those found. The cores' own bands keep their filling.", "cell": "A periodic cell of 560 atoms, 16.1 Å long along the line, has two straight dislocations of opposite sign. Each lies 20 Å from the nearest other, and the cell was strained to cancel its mean stress, except along the line. One dislocation takes the defect.", "method": "Plane-wave PAW DFT in our DFT code, at 0 K, with no vibrations or spin–orbit coupling. Every run has a cutoff of 330 eV (the middle of its fade, and below the program's default for many elements), with our DFT code's larger frozen core for Ge, and Gaussian smearing of 0.01 eV. r²SCAN relaxed the structures, at its own lattice. The values in HSE06 and a dielectric-dependent r²SCAN hybrid (5.6% exact exchange, which is 1/ε∞ in r²SCAN) are single points on those. Each supercell's energy follows our DFT code's search for lower electronic states, magnetic ones included. The reference is a perfect supercell of 576 atoms with the same length along the line. Forces are under 0.02 eV/Å, at the k-point (¼, ¼, ¼). Charged cells have Kumagai and Oba's correction, with r²SCAN's static permittivity (a mean of 17.7), and the two cells are aligned by the potential at the atoms farthest from the cores. A charge counts only where our own test finds its carriers bound to the defect, and not spread through the cell or along a core. A carrier that only a hybrid's own relaxation would trap is missed.", "search": "At the core the learned potential PET-OMat made 60 relaxations, from unlike sites and from random leaps. At each charge of the main search another learned potential relaxed 40 starts. DFT relaxed 16 structures: the lowest of those and some sites picked for their strain or bonding, and at other charges its own lowest and some with a bond opened. The perfect crystal was searched likewise, with 5 in DFT.", "known_errors": "This kind of calculation missed its small check against measurements. In Si, r²SCAN binds neutral O 44% and neutral B 90% more strongly than measured, and neutral Au 53% more weakly, though measurements average over sites. A weaker check of sites, mostly against images of nitride alloys, passed with 9 of 10: in eight cases in GaN, AlN and diamond (four from one experiment) r²SCAN puts the solute on the observed side of the core, as its size alone would, and in GaN it picks the dislocation that gathers more Al, but not the one that gathers more Mg. Binding energies in other hosts, and the charge levels, are unchecked. In 15 repeats, a cell with 1.8 times the atoms changed r²SCAN's binding by 0.025 eV (3%) on average, and by up to 0.08 eV (20%) for a charged dopant in GaAs. In 5, a longer line changed it by 0.016 eV (1%) on average. In 29 random cases, two searches from different seeds, one twice as wide and neither with exchanges of atoms, gave main values within 0.05 eV in 25. For a vacancy and an interstitial in SiC they differed by 0.6 and 0.7 eV (19 and 66%). In 6 cases the energy at some charge differed by over 0.1 eV, so the other charges and the levels are less sure. On 67 bindings in 14 semiconductors, r²SCAN in VASP differed by 0.024 eV (2%) on average, and at most by 0.18 eV (43%), for Cu in InP. That leaves out five in which VASP ended in another spin state, and those in which it gave no value. In 58 tests of r²SCAN, PBEsol and RPBE on small cells, these settings gave forces within 0.5% of those at 600 eV with the default cores.", "doubts": ["Some of these results are doubtful; see the notes after them."], "charge": {"at_the_core": -2, "in_the_perfect_crystal": 0}, "binding_energy_eV": {"r²SCAN": 1.08, "HSE06": 1.3, "dielectric-dependent r²SCAN hybrid": 1.11}, "agreement": "All find attraction. They span 0.22 eV, or 19% of their mean size.", "by_charge": {"+1": {"r²SCAN at the core": "leaves holes in a band", "r²SCAN in the perfect crystal": "4 Ge at 2.45–2.46 Å, 2.0 μB"}, "0": {"r²SCAN at the core": "4 Ge at 2.36–2.47 Å, 3.0 μB, and metastable, as freeing carriers to a band gains 0.85 eV", "r²SCAN in the perfect crystal": "4 Ge at 2.44–2.46 Å, 3.0 μB"}, "−1": {"r²SCAN at the core": "4 Ge at 2.51–2.60 Å, 4.0 μB, and metastable, as freeing carriers to a band gains 0.29 eV", "r²SCAN in the perfect crystal": "4 Ge at 2.44–2.45 Å, 4.0 μB"}, "−2": {"r²SCAN at the core": "4 Ge at 2.56–2.64 Å, 5.0 μB", "r²SCAN in the perfect crystal": "4 Ge at 2.44 Å, 5.0 μB", "binding_eV": {"r²SCAN": 1.41, "HSE06": 1.61}}}, "charge_levels": {"about": "Transitions between the charges that count, in eV above the perfect crystal's valence edge, so with no shallow, hydrogen-like ones. HSE06 has only the charges that r²SCAN makes stable in or near its gap, at the core or in the crystal. The core's are given only within the window in which the clean core stays neutral, as judged by the clean array's bands and by opening a bond to trap two carriers.", "HSE06": {"crystal's_gap": 0.77, "in_the_perfect_crystal": {"+1/0": 0.0, "0/−1": 0.16, "−1/−2": 0.33}, "window": [0.05, 0.14], "at_the_core": "none found", "binding_eV_with_the_Fermi_level_at_the_window's_ends": [1.21, 1.39]}}, "by_place": {"about": "r²SCAN's binding at each unlike place that it relaxed, with the charge 0 there and in the perfect crystal. It leaves out 4 where the defect didn't hold that charge or the other dislocation changed, which may be lower. ", "columns": ["x from the core's middle (Å)", "y", "the clean site's volume (% over the crystal's)", "nearest atoms", "binding (eV)"], "rows": [[2.2, 2.7, -6.7, "4 Ge at 2.36–2.47 Å", 0.14], [0.0, 4.7, -10.7, "4 Ge at 2.35–2.39 Å", 0.02]]}, "structures_in_r²SCAN": {"about": "Of the main states. Atoms are given in Å from the guest, with z along the line, and at the core y normal to {001}. The crystal's nearest neighbours are 2.46 Å apart. A Löwdin charge depends on its basis, and suits only a comparison of the two places.", "clean_core": {"period_ang": 4.02, "in_8.03_ang_of_line": {"rings_of_3_4_5_or_7_atoms": {"5": 4, "7": 4}, "atoms_without_their_four_usual_neighbours": {}}, "shortest_and_longest_bonds_ang": {"Ge–Ge": [2.37, 2.69]}, "least_and_greatest_bond_angle_deg": [97, 129]}, "at_the_core": {"ang_from_the_core's_middle": 2.7, "side": "away from the extra half-plane (stretched)", "clean_site's_Voronoi_volume_percent_over_the_crystal's": 22.3, "clean_site's_neighbours": {"Ge": 4}, "electron's_potential_energy_at_the_clean_site_over_the_far_atoms'_eV": -0.31, "nearest_atoms": "4 Ge at 2.56–2.64 Å", "ang_off_its_site": 0.18, "host_atoms_that_moved_over_0.3_bonds": 0, "Lowdin_charge_e": 1.06, "moment_added_to_the_cell_muB": 5.0, "guest's_Hirshfeld_moment_muB": 4.44, "charge_correction_eV": 0.14, "atoms": ["Mn 0.00 0.00 0.00", "Ge 0.00 -1.71 -1.90", "Ge -0.01 -1.71 1.90", "Ge 2.39 1.10 0.00", "Ge -2.40 1.10 0.01", "Ge 0.00 -0.23 -3.96", "Ge 0.00 -0.23 3.96", "Ge 2.84 2.51 1.97", "Ge -2.84 2.51 -1.97", "Ge 2.84 2.51 -1.98", "Ge -2.84 2.51 1.98", "Ge 2.02 -3.24 2.02", "Ge 2.02 -3.24 -2.02", "Ge -2.03 -3.24 -2.02", "Ge -2.03 -3.24 2.02", "Ge 4.36 -0.39 0.00", "Ge -4.37 -0.39 0.00"]}, "in_the_perfect_crystal": {"nearest_atoms": "4 Ge at 2.44–2.46 Å", "ang_off_its_site": 0.02, "host_atoms_that_moved_over_0.3_bonds": 0, "Lowdin_charge_e": 0.95, "moment_added_to_the_cell_muB": 3.0, "guest's_Hirshfeld_moment_muB": 3.88, "relaxation_volume_from_the_cell's_pressure_ang3": 2.4, "atoms": ["Mn 0.00 0.00 0.00", "Ge 1.19 -0.76 -1.99", "Ge -2.31 -0.81 0.10", "Ge 1.11 -0.82 2.03", "Ge 0.01 2.46 0.00", "Ge -3.45 -0.01 -1.94", "Ge 1.17 -3.23 -2.00", "Ge 3.44 -0.01 2.01", "Ge 0.03 0.00 -4.01", "Ge -2.33 -3.26 0.03", "Ge -1.15 3.27 2.01", "Ge -1.15 3.29 -1.99", "Ge 2.32 3.29 0.01", "Ge 1.16 -3.27 2.04", "Ge 0.00 -0.01 4.05", "Ge 3.50 0.00 -2.04", "Ge -3.52 -0.01 2.05"]}}, "notes_on_the_results": {"doubts": ["In r²SCAN the clean cell would itself take up charge at that Fermi level, so the neutral line isn't the true reference there.", "Our DFT code warned of gap_may_close in HSE06 and the dielectric-dependent r²SCAN hybrid.", "So whatever happens over about 5 Å from a core may owe more to the cell than to a lone dislocation."]}, "run_times": ["r²SCAN relaxation of the host alone in the dipole's cell, with a search for lower electronic states, in our DFT code (560 atoms): 370 s on 32 vCPUs (AMD EPYC).", "a search of a defect's sites and shapes, with the learned potential PET-OMat, 2 runs (560 to 576 atoms): 150 to 288 s each on 16 vCPUs (AMD EPYC, Intel Xeon).", "r²SCAN relaxation of the defect in the dipole's cell, with a search for lower electronic states, in our DFT code, 16 runs (560 atoms): 46 to 82 s each on one H100.", "relaxations with a learned potential, and not DFT, 8 runs (560 to 576 atoms): 5 to 12 s each on one shared H100.", "HSE06 single point of the defect in the dipole's cell, with a search for lower electronic states, in our DFT code, 2 runs (560 atoms): 103 to 105 s each on one H100.", "HSE06 single point of the host alone in the dipole's cell, with a search for lower electronic states, in our DFT code (560 atoms): 45 s on one H200.", "r²SCAN relaxation of carriers that the clean core traps, in the dipole's cell, with a search for lower electronic states, in our DFT code, 2 runs (560 atoms): 383 to 656 s each on 32 vCPUs (AMD EPYC).", "dielectric-dependent r²SCAN hybrid single point of the defect in the dipole's cell, with a search for lower electronic states, in our DFT code (560 atoms): 109 s on one H100.", "dielectric-dependent r²SCAN hybrid single point of the host alone in the dipole's cell, with a search for lower electronic states, in our DFT code (560 atoms): 55 s on one H200.", "r²SCAN relaxation of the host alone in the perfect supercell, with a search for lower electronic states, in our DFT code (576 atoms): 359 s on 32 vCPUs (AMD EPYC).", "r²SCAN relaxation of the defect in the perfect supercell, with a search for lower electronic states, in our DFT code, 5 runs (576 atoms): 49 to 90 s each on one H100.", "HSE06 single point of the defect in the perfect supercell, with a search for lower electronic states, in our DFT code, 4 runs (576 atoms): 81 to 157 s each on one H100.", "HSE06 single point of the host alone in the perfect supercell, with a search for lower electronic states, in our DFT code (576 atoms): 46 s on one H200.", "dielectric-dependent r²SCAN hybrid single point of the defect in the perfect supercell, with a search for lower electronic states, in our DFT code (576 atoms): 87 s on one H100.", "dielectric-dependent r²SCAN hybrid single point of the host alone in the perfect supercell, with a search for lower electronic states, in our DFT code (576 atoms): 62 s on one H200."]}